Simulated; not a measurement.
{"formula": "WSe2", "space_group": "P6_3/mmc", "property": "band gap", "method": {"name": "HSE06, without phonons or spin–orbit coupling, but for the values that name the coupling", "program": "dft", "known_error": "In our tests on 150 semiconductors to which it gave 1 to 4 eV, HSE06 missed the measured gap by 0.3 eV on average, and was up to about 1 eV too narrow in ionic ones."}, "notes": ["HSE06's band edges were sought on its k-mesh, at points where the ground state's bands lie at or near their edges, and where its own levels pointed to a narrower gap. So a place that symmetry doesn't fix is usually taken from those bands, and is only rough.", "The change that spin–orbit coupling makes to the gap is from HSE06 made self-consistent with it.", "In our tests on 16 gaps under 4 eV, HSE06 with the coupling was 0.2 eV narrower than measured on average, and it can be 1 eV narrower in an ionic crystal.", "Coordinates of k are in the reciprocal axes of the conventional cell."], "values": {"band_gap_eV": 1.5, "gap_type": "indirect", "valence_top_at": "Γ", "conduction_bottom_at": "near k = (0.18, 0.18, 0)", "least_direct_gap_eV": 1.94, "least_direct_gap_at": "K", "band_gap_with_spin_orbit_eV": 1.41, "least_direct_gap_with_spin_orbit_eV": 1.68}, "measured": ["The measured band gap is 1.25 eV, an indirect gap, at an unstated temperature, taken here to be of the form with space group P6_3/mmc (quoted by Guo et al., Structural Dynamics, 2022).", "The measured least direct gap is 1.69 eV, as the energy of the A exciton, extrapolated to 0 K, by reflectance contrast spectroscopy, on a flake 20 nm thick (Arora et al., arXiv:1503.01682, 2015).", "A measured gap includes the effects of vibrations and of spin–orbit coupling, which usually narrow it, and an optical one is lower again by the exciton's binding. Where the gap is indirect, a value that isn't said to be direct or indirect may be the lowest direct gap.", "Measured: band gap 1.2 eV (n-type).", "Measured: smallest direct gap 1.78 eV (2H, single crystal, 117 K, A exciton series limit, n = 2 to 5, thickness above 200 nm, exciton absorption series).", "Measured: smallest direct gap 1.73 eV (2H).", "Measured: smallest direct gap 1.71 eV (2H, 77 K, A exciton transition energy, exciton binding not added)."], "structure": {"cell": {"a": 3.3, "c": 13.15}, "sites": [["W", "2c", "1/3", "2/3", 0.25], ["Se", "4f", "1/3", "2/3", 0.6233]], "relaxed_in": "r²SCAN+rVV10", "starting_structure": "a measured one from the Crystallography Open Database"}, "ground_state": {"method": "r²SCAN+rVV10", "program": "dft", "energy_above_hull_meV_per_atom": 0, "band_gap_eV": 1.12, "band_gap_with_spin_orbit_eV": 1.05, "magnetic_order": "none"}, "run_times": {"this_property": ["HSE06 single point with band energies, 2 runs (6 atoms, bands at 2 k-points): 22 s (50 k-points) and 38 s (128 k-points) on 16 vCPUs (AMD EPYC).", "HSE06+SOC single point with band energies (6 atoms, 50 k-points, bands at 2 k-points): 51 s on 16 vCPUs (AMD EPYC).", "Together these used 30 vCPU-minutes."]}}